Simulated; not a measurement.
{"subject": "Diffusion of Ta in place of Al, with one Al vacancy, along the (211) twin boundary of CuAl2 (θ phase)", "series": ["Vacancies, alone or with a guest, diffusing along the (211) twin boundary of CuAl2 (θ phase), in which the moving element changes", "Diffusion of Ta in place of Al, with one Al vacancy, along grain boundaries of CuAl2 (θ phase), in which the boundary changes"], "method": "Plane-wave PAW r²SCAN, at a cutoff of 450 eV, with no spin–orbit coupling, zero-point energy, tunnelling or entropy. The periodic cell has 144 sites and one defect, 8.4 Å from its images. Its size is fixed, as are the atoms at its second boundary, 14.1 Å away. The perfect crystal's cell has 96 sites, and meshes that are about as dense. A learned potential proposed the defect's forms and the hops between them, some of several atoms at once, within about 4.5 Å of the boundary. An optimiser of ours then relaxed on r²SCAN's forces the forms that might be lowest, and the forms and saddles of the lowest routes, aiming at 0.03 eV/Å, on 5 k-points and with a Gaussian smearing of 0.25 eV. It passed by those of the host's hops that the potential, corrected by the case's DFT results, put about 0.3 eV or more under their route's top. Hops in which atoms pass from site to site in a ring round the cell, or that take an antisite about half its width from the rest of the defect, were left out. Each relaxed hop was traced from end to end, in steps that move no atom by more than about 1 Å, so a short one may have no points but its ends and its top. No frequencies were calculated. Each energy is a single point on 27 k-points, with a search for lower electronic states, extrapolated from a smearing of 0.15 eV. There the program solves a few k-points and interpolates to the rest, and the search's trials take a coarser mesh. The other methods are such single points on r²SCAN's deciding structures, on 27 k-points, scaled to their own volume of CuAl2: PBEsol (360 eV, lengths × 1.0011) and RPBE (360 eV, lengths × 1.0199). Lengths, charges and moments are r²SCAN's. A route is a chain of hops that carries Ta on without end, at least partly along the named direction, and its migration barrier is its highest point over that defect's lowest form. A guest and its vacancy or extra atom travel together, within about half the cell's width, so routes on which they part are left out. Of the host's atoms only Al was sent from site to site, so forms and routes with antisites weren't sought, though any that turned up count. They could raise or lower the barrier. Each migration barrier counts from the lowest state in its own cell, so where the boundary binds the mover it can have a higher one than the crystal and still carry more.", "known_errors": "In random cases without a gap, a second search, twice as hard and on another potential, changed the easiest direction's value by 0.03 eV on average (2% of the mean value), and by over 0.1 eV in 4 of 32, and the other direction's by 0.02 eV on average (1% of the mean value), and by over 0.1 eV in 3 of 32. In tests, mostly of metals' grain boundaries, a new search in a cell of about twice the area changed the easiest direction's value by 0.15 eV on average (8% of the mean value), and by over 0.1 eV in 7 of 12, and the other direction's by 0.13 eV on average (6% of the mean value), and by over 0.1 eV in 3 of 11. One ordered boundary or interface at 0 K isn't a real one, which is more disordered and has many routes. ", "lab_check": "Too few measurements could be compared to pass or fail our migration barriers in conducting compounds. The mean error of r²SCAN was 1.56 eV for 3 loosely measured activation energies of guests in films of TiN (205% of their size, with all of ours too high). Such measurements disagree widely, and a film may have open gaps between its grains.", "clean_boundary": {"method": "r²SCAN", "crystal": "θ phase", "disorientation_deg": 68.16, "energy_J_m2": 0.283, "excess_volume_A": -0.0, "work_of_separation_J_m2": 2.2, "roomiest_hole_radius_A": 2.11, "roomiest_hole_radius_in_the_bulk_A": 1.85, "repeat_in_coincidence_cells": 1, "found_by": "A search of 873 trials on interatomic potentials, ranked by the learned PET-MAD, varied the grains' slide, the boundary's number of atoms and its repeat, at the crystal's composition. r²SCAN relaxed the lowest candidates, and this is the lowest of those that ended soundly, or the simplest that ties with it."}, "doubts": ["At the boundary a lone Al vacancy's lowest form has antisites in r²SCAN. Those weren't sought systematically beside the guest, so the pair may be only metastable, and its values don't compare with that vacancy's."], "in_the_perfect_crystal": [{"defect": "Ta in place of Al, with one Al vacancy", "searched": {"PET-MAD": {"starts": 122, "forms": 35, "paths": 73}, "r²SCAN": {"forms": 4, "paths": 2, "further_tops_looked_at": 1}}, "forms": [{"form": "A", "Ta": {"neighbours_A": {"Al": [2.81, 2.81, 2.81, 2.81, 2.92, 2.93, 3.54, 3.55, 3.56, 3.58], "Cu": [3.16, 3.17, 3.17, 3.17, 3.17, 3.17, 3.18, 3.18]}, "next_atom_beyond_those_A": 4.42, "Voronoi_volume_A3": 19.3, "from_the_nearest_Al_site_A": 1.35, "Bader_charge_e": 0.43, "moment_muB": 0.0}, "emptiest_Al_site_before_it_was_emptied": {"neighbours_A": {"Cu": [2.56, 2.56, 2.56, 2.56], "Al": [2.7, 2.85, 2.85, 3.07, 3.07, 3.07, 3.07, 3.19, 3.19, 3.19, 3.19]}, "next_atom_beyond_those_A": 4.24, "Voronoi_volume_A3": 15.6}, "nearest_atom_to_that_site_now_A": 1.36, "Ta_to_that_A": 1.36, "over_the_lowest_form_eV": {"r²SCAN": 0.0}}, {"form": "B", "Ta": {"neighbours_A": {"Cu": [2.63, 2.64, 2.71, 2.72], "Al": [2.71, 2.86, 2.92, 2.93, 3.07, 3.08, 3.12, 3.12, 3.16, 3.16]}, "next_atom_beyond_those_A": 4.19, "Voronoi_volume_A3": 17.0, "from_the_nearest_Al_site_A": 0.11, "Bader_charge_e": 0.23, "moment_muB": 0.0}, "emptiest_Al_site_before_it_was_emptied": {"neighbours_A": {"Cu": [2.56, 2.56, 2.56, 2.56], "Al": [2.7, 2.85, 2.85, 3.07, 3.07, 3.07, 3.07, 3.19, 3.19, 3.19, 3.19]}, "next_atom_beyond_those_A": 4.24, "Voronoi_volume_A3": 15.6}, "nearest_atom_to_that_site_now_A": 2.58, "Ta_to_that_A": 2.77, "over_the_lowest_form_eV": {"r²SCAN": 0.8}}], "main_hops": [{"hop": 1, "between_forms": ["B", "B"], "atoms_that_move_A": [["Ta", 2.7]], "Ta_at_the_top": {"neighbours_A": {"Cu": [2.49, 2.49], "Al": [2.78, 2.78, 2.79, 2.79]}, "next_atom_beyond_those_A": 3.12, "Voronoi_volume_A3": 17.9, "Bader_charge_e": 0.38, "moment_muB": 0.0}, "top_over_its_two_ends_eV": {"r²SCAN": [0.86, 0.86]}, "top_over_the_lowest_form_eV": {"r²SCAN": 1.65}}], "lowest_route_in_any_direction": {"hops_in_a_repeat": 9, "repeat_A": 4.87, "highest_hop": 1, "migration_barrier_eV": {"r²SCAN": 1.65, "PBEsol": 1.47, "RPBE": 1.35}}}], "at_the_boundary": [{"defect": "Ta in place of Al, with one Al vacancy", "searched": {"PET-MAD": {"starts": 700, "forms": 324, "paths": 327}, "r²SCAN": {"forms": 17, "paths": 8, "further_tops_looked_at": 1}}, "forms": [{"form": "A", "Ta": {"height_A": 0.75, "neighbours_A": {"Al": [2.66, 2.8, 2.81, 2.87, 2.88, 2.89, 3.0], "Cu": [2.67, 2.77, 2.83, 2.84, 2.95, 2.97, 2.98]}, "next_atom_beyond_those_A": 3.44, "Voronoi_volume_A3": 15.8, "from_the_nearest_Al_site_A": 0.49, "Bader_charge_e": 0.34, "moment_muB": 0.0}, "emptiest_Al_site_before_it_was_emptied": {"height_A": 1.32, "neighbours_A": {"Cu": [2.46, 2.49, 2.55, 2.56], "Al": [2.63, 2.86, 2.87, 3.06, 3.06, 3.07, 3.09]}, "next_atom_beyond_those_A": 3.13, "Voronoi_volume_A3": 15.5}, "nearest_atom_to_that_site_now_A": 2.23, "Ta_to_that_A": 4.67, "over_the_lowest_form_eV": {"r²SCAN": 0.0}}, {"form": "B", "Ta": {"height_A": 1.33, "neighbours_A": {"Cu": [2.64, 2.67, 2.69], "Al": [2.75, 2.84, 2.87, 2.89, 2.92, 2.96, 2.96, 3.15, 3.2]}, "next_atom_beyond_those_A": 3.35, "Voronoi_volume_A3": 17.4, "from_the_nearest_Al_site_A": 0.07, "moment_muB": 0.0}, "emptiest_Al_site_before_it_was_emptied": {"height_A": 0.72, "neighbours_A": {"Cu": [2.45, 2.52, 2.67, 2.71], "Al": [2.63, 2.74, 2.75, 2.83, 3.05, 3.06, 3.08, 3.2, 3.22]}, "next_atom_beyond_those_A": 3.81, "Voronoi_volume_A3": 15.4}, "nearest_atom_to_that_site_now_A": 2.26, "Ta_to_that_A": 2.8, "over_the_lowest_form_eV": {"r²SCAN": 0.97}}, {"form": "C", "Ta": {"height_A": 0.88, "neighbours_A": {"Cu": [2.56, 2.74, 2.92, 2.92], "Al": [2.68, 2.7, 2.75, 2.8, 2.89, 2.97, 3.04, 3.07]}, "next_atom_beyond_those_A": 3.95, "Voronoi_volume_A3": 17.3, "from_the_nearest_Al_site_A": 0.38, "Bader_charge_e": -0.32, "moment_muB": 0.0}, "emptiest_Al_site_before_it_was_emptied": {"height_A": 1.36, "neighbours_A": {"Cu": [2.51, 2.59, 2.6], "Al": [2.75, 2.83, 2.89, 2.91, 2.94, 3.04, 3.04, 3.06]}, "next_atom_beyond_those_A": 3.24, "Voronoi_volume_A3": 16.5}, "nearest_atom_to_that_site_now_A": 2.58, "Ta_to_that_A": 2.7, "over_the_lowest_form_eV": {"r²SCAN": 1.14}}], "main_hops": [{"hop": 1, "between_forms": ["one that isn't listed", "one that isn't listed"], "atoms_that_move_A": [["Al", 2.96]], "Al_at_the_top": {"height_A": 0.79, "neighbours_A": {"Cu": [2.36, 2.4, 2.6], "Ta": [2.53], "Al": [2.63, 2.76]}, "next_atom_beyond_those_A": 3.15, "Voronoi_volume_A3": 18.0, "Bader_charge_e": 1.32, "moment_muB": 0.0}, "top_over_the_lowest_form_eV": {"r²SCAN": 1.5}}, {"hop": 2, "between_forms": ["C", "B"], "atoms_that_move_A": [["Ta", 2.67]], "Ta_at_the_top": {"height_A": 0.99, "neighbours_A": {"Cu": [2.59, 2.78, 3.04, 3.05], "Al": [2.65, 2.82, 2.83, 2.86, 2.95, 3.03, 3.2]}, "next_atom_beyond_those_A": 3.45, "Voronoi_volume_A3": 18.4, "Bader_charge_e": 0.23, "moment_muB": 0.0}, "top_over_its_two_ends_eV": {"r²SCAN": [0.41, 0.59]}, "top_over_the_lowest_form_eV": {"r²SCAN": 1.56}}], "lowest_route_along_[01-1]": {"hops_in_a_repeat": 10, "repeat_A": {"[01-1]": 0.84, "normal to [01-1]": 4.8}, "highest_hop": 2, "migration_barrier_eV": {"r²SCAN": 1.56, "PBEsol": 1.45, "RPBE": 1.35}}, "lowest_route_along_the_normal_to_[01-1]": {"hops_in_a_repeat": 10, "repeat_A": {"[01-1]": 0.84, "normal to [01-1]": 4.8}, "highest_hop": 2, "migration_barrier_eV": {"r²SCAN": 1.56, "PBEsol": 1.45, "RPBE": 1.35}}}], "result": {"in the perfect crystal": {"migration_barrier_eV": {"r²SCAN": 1.65, "PBEsol": 1.47, "RPBE": 1.35}}, "along [01-1]": {"migration_barrier_eV": {"r²SCAN": 1.56, "PBEsol": 1.45, "RPBE": 1.35}}, "along the normal to [01-1]": {"migration_barrier_eV": {"r²SCAN": 1.56, "PBEsol": 1.45, "RPBE": 1.35}}, "segregation_energy_eV_negative_if_bound": {"r²SCAN": -0.47, "PBEsol": -0.5, "RPBE": -0.55}, "easiest_top_over_the_lowest_state_in_the_perfect_crystal_eV": {"r²SCAN": 1.09, "PBEsol": 0.95, "RPBE": 0.81}, "easiest_direction_less_the_perfect_crystal_eV": {"r²SCAN": -0.1, "PBEsol": -0.02, "RPBE": 0.0}, "agreement": "In r²SCAN the migration barrier is lower along the boundary. In PBEsol and RPBE the difference is within 0.05 eV of zero. They span 0.10 eV, or 100% of the largest.", "with_the_segregation_energy_counted": {"about": "That difference plus the segregation energy is the change in the activation energy of the flux that this defect carries, while it's dilute and in equilibrium with the perfect crystal. A strongly bound one soon fills its sites, and then gains less. Another defect may carry more.", "easiest_direction_less_the_perfect_crystal_eV": {"r²SCAN": -0.57, "PBEsol": -0.52, "RPBE": -0.55}, "agreement": "The methods agree on the sign. In r²SCAN, PBEsol and RPBE that flux has a lower activation energy along the boundary. They span 0.05 eV, or 9% of the largest."}, "log10_rates": {"about": "The common logarithm of (kT/h) exp(−E/kT), per second, with that migration barrier as E. The prefactor is assumed, and entropies and correlation are left out, so it may be off by a few powers of ten. It's for a defect that is already there.", "at_100_C": {"easiest direction": {"r²SCAN": -8.2, "PBEsol": -6.7, "RPBE": -5.3, "spread": 2.9}, "perfect crystal": {"r²SCAN": -9.4, "PBEsol": -7.0, "RPBE": -5.3, "spread": 4.1}}, "at_400_C": {"easiest direction": {"r²SCAN": 1.5, "PBEsol": 2.3, "RPBE": 3.0, "spread": 1.5}, "perfect crystal": {"r²SCAN": 0.8, "PBEsol": 2.1, "RPBE": 3.0, "spread": 2.2}}}}, "structures": {"of": "Ta in place of Al, with one Al vacancy, at the boundary, relaxed in r²SCAN", "cell_A": [[6.8402, -4.8015, 0.0], [1.689, 9.603, 0.0], [0.0, 0.0, 28.1067]], "boundary_at_z_A": 14.05, "symbols": "Cu Cu Cu Cu Cu Cu Cu Cu Al Al Al Al Al Al Al Al Al Al Al Al Al Al Al Al Cu Cu Cu Cu Cu Cu Cu Cu Cu Cu Cu Cu Cu Cu Cu Cu Cu Cu Cu Cu Cu Cu Cu Cu Cu Cu Cu Cu Cu Cu Cu Cu Cu Cu Cu Cu Cu Cu Cu Cu Al Al Al Al Al Al Al Al Al Al Al Al Al Al Al Al Al Al Al Al Al Al Al Al Al Al Al Al Al Al Al Al Al Al Al Al Al Al Al Al Al Al Al Al Al Al Al Al Al Al Al Al Al Al Al Al Al Al Al Al Al Al Al Al Al Al Al Al Al Al Al Al Al Al Al Al Al Al Ta", "lowest_form_A": [[1.46, 2.08, 0.71], [7.63, 3.55, 1.82], [1.59, 2.34, 26.37], [3.09, 0.71, 27.65], [2.31, 6.88, 0.71], [8.48, 8.35, 1.82], [2.43, 7.14, 26.37], [3.93, 5.51, 27.65], [5.3, 4.05, 1.02], [6.82, 1.18, 1.32], [2.38, 4.43, 1.5], [3.8, 1.88, 1.7], [5.43, 0.67, 26.75], [0.71, 0.08, 27.03], [3.82, 3.08, 27.09], [7.02, 2.82, 27.39], [6.14, 8.85, 1.02], [7.67, 5.98, 1.32], [3.22, 9.23, 1.5], [4.64, 6.68, 1.7], [6.27, 5.47, 26.75], [1.55, 4.88, 27.03], [4.67, 7.88, 27.09], [7.87, 7.62, 27.39], [5.34, 0.3, 3.06], [3.82, 1.77, 4.24], [2.32, 3.23, 5.4], [8.53, 4.72, 6.57], [6.2, 1.42, 7.72], [4.7, 2.89, 8.9], [3.22, 4.34, 10.11], [0.92, 1.08, 11.23], [6.96, 2.48, 12.34], [5.45, 4.06, 13.63], [6.94, 2.5, 14.77], [0.79, 1.07, 15.79], [3.14, 4.43, 17.13], [4.65, 2.96, 18.32], [6.2, 1.51, 19.45], [0.01, 0.05, 20.62], [2.36, 3.38, 21.79], [3.88, 1.94, 22.96], [5.38, 0.51, 24.17], [7.74, 3.88, 25.31], [6.18, 5.1, 3.06], [4.67, 6.57, 4.24], [3.17, 8.04, 5.41], [9.37, 9.53, 6.55], [7.05, 6.18, 7.77], [5.55, 7.65, 8.91], [4.05, 9.12, 10.07], [1.68, 5.78, 11.23], [7.88, 7.4, 12.32], [6.28, 8.9, 13.61], [7.78, 7.34, 14.75], [1.62, 5.8, 15.85], [3.97, 9.2, 17.13], [5.52, 7.77, 18.32], [7.04, 6.31, 19.47], [0.85, 4.84, 20.62], [3.2, 8.2, 21.79], [4.72, 6.74, 22.97], [6.22, 5.31, 24.17], [8.58, 8.68, 25.31], [1.47, 2.06, 3.27], [3.86, 4.24, 3.68], [6.17, 2.62, 3.71], [8.49, 4.72, 4.01], [5.33, 0.25, 5.63], [7.68, 2.4, 5.94], [2.35, 0.77, 6.07], [4.69, 2.93, 6.34], [2.36, 3.21, 7.95], [3.87, 0.54, 8.28], [7.08, 3.72, 8.44], [0.88, 1.07, 8.7], [6.18, 1.35, 10.26], [0.86, 3.49, 10.53], [3.24, 1.85, 10.72], [5.55, 4.05, 11.09], [3.13, 4.17, 12.66], [3.9, 5.58, 25.1], [4.68, 1.72, 13.08], [1.53, 2.14, 13.5], [3.19, 0.68, 15.14], [6.06, 0.17, 15.62], [4.63, 2.89, 15.78], [6.99, 2.59, 17.31], [4.59, 0.5, 17.78], [2.26, 2.13, 17.6], [-0.03, -0.04, 18.07], [3.19, 4.52, 19.68], [0.88, 2.37, 19.94], [6.19, 3.98, 20.11], [3.84, 1.83, 20.42], [6.22, 1.61, 22.01], [4.71, 4.27, 22.36], [1.53, 1.07, 22.41], [7.7, 3.75, 22.76], [2.4, 3.48, 24.32], [7.73, 1.39, 24.61], [5.36, 2.98, 24.81], [3.05, 0.78, 25.09], [2.32, 6.87, 3.27], [4.71, 9.04, 3.67], [7.02, 7.42, 3.72], [9.34, 9.52, 4.0], [6.18, 5.05, 5.62], [8.52, 7.2, 5.93], [3.2, 5.57, 6.07], [5.53, 7.71, 6.36], [3.18, 7.98, 7.98], [4.69, 5.35, 8.3], [7.86, 8.54, 8.34], [1.7, 5.86, 8.69], [7.08, 6.14, 10.34], [1.72, 8.33, 10.73], [4.1, 6.65, 10.79], [6.37, 8.86, 11.02], [4.01, 9.03, 12.61], [8.83, 9.6, 13.16], [5.71, 6.46, 13.1], [2.38, 6.9, 13.29], [3.96, 5.5, 15.06], [2.34, 8.24, 15.56], [6.83, 5.04, 15.58], [5.48, 7.66, 15.77], [7.85, 7.39, 17.29], [5.45, 5.3, 17.77], [3.15, 6.86, 17.78], [0.84, 4.74, 18.07], [4.03, 9.32, 19.66], [1.7, 7.16, 19.99], [7.04, 8.77, 20.11], [4.7, 6.64, 20.43], [7.06, 6.42, 22.01], [5.56, 9.07, 22.35], [2.38, 5.86, 22.4], [8.55, 8.55, 22.76], [3.24, 8.29, 24.32], [8.57, 6.2, 24.61], [6.2, 7.79, 24.81], [8.18, 4.77, 13.3]], "top_of_the_easiest_route_A": [[1.46, 2.08, 0.71], [7.63, 3.55, 1.82], [1.59, 2.34, 26.37], [3.09, 0.71, 27.65], [2.31, 6.88, 0.71], [8.48, 8.35, 1.82], [2.43, 7.14, 26.37], [3.93, 5.51, 27.65], [5.3, 4.05, 1.02], [6.82, 1.18, 1.32], [2.38, 4.43, 1.5], [3.8, 1.88, 1.7], [5.43, 0.67, 26.75], [0.71, 0.08, 27.03], [3.82, 3.08, 27.09], [7.02, 2.82, 27.39], [6.14, 8.85, 1.02], [7.67, 5.98, 1.32], [3.22, 9.23, 1.5], [4.64, 6.68, 1.7], [6.27, 5.47, 26.75], [1.55, 4.88, 27.03], [4.67, 7.88, 27.09], [7.87, 7.62, 27.39], [5.32, 0.3, 3.06], [3.8, 1.77, 4.25], [2.29, 3.23, 5.41], [8.47, 4.73, 6.56], [6.15, 1.39, 7.74], [4.65, 2.83, 8.93], [3.18, 4.31, 10.11], [0.71, 1.12, 11.12], [7.05, 2.55, 12.31], [5.56, 4.15, 13.57], [7.08, 2.56, 14.73], [0.99, 1.07, 15.76], [3.2, 4.4, 17.04], [4.74, 2.99, 18.32], [6.26, 1.52, 19.46], [0.07, 0.04, 20.62], [2.4, 3.4, 21.77], [3.91, 1.94, 22.96], [5.4, 0.51, 24.16], [7.75, 3.88, 25.31], [6.16, 5.11, 3.06], [4.64, 6.58, 4.25], [3.12, 8.04, 5.42], [9.34, 9.53, 6.56], [6.94, 6.22, 7.73], [5.46, 7.73, 8.92], [3.92, 9.16, 10.16], [1.75, 5.82, 11.29], [7.89, 7.45, 12.33], [6.43, 8.93, 13.73], [7.95, 7.34, 14.76], [1.72, 5.86, 15.82], [4.07, 9.2, 17.17], [5.61, 7.75, 18.32], [7.12, 6.3, 19.46], [0.9, 4.85, 20.61], [3.25, 8.19, 21.79], [4.76, 6.74, 22.97], [6.24, 5.31, 24.17], [8.6, 8.68, 25.31], [1.46, 2.06, 3.27], [3.84, 4.24, 3.68], [6.15, 2.62, 3.7], [8.47, 4.73, 4.01], [5.3, 0.24, 5.62], [7.62, 2.4, 5.93], [2.3, 0.77, 6.08], [4.64, 2.91, 6.36], [2.31, 3.18, 7.97], [3.78, 0.55, 8.31], [6.94, 3.72, 8.32], [0.77, 1.08, 8.65], [6.15, 1.27, 10.31], [0.8, 3.57, 10.55], [3.16, 1.85, 10.76], [5.55, 4.04, 11.01], [3.13, 4.09, 12.65], [7.98, 4.9, 13.06], [4.8, 1.75, 13.09], [3.53, 0.82, 15.38], [1.94, 3.28, 15.02], [6.24, 0.17, 15.67], [4.9, 3.06, 15.8], [7.13, 2.64, 17.31], [4.68, 0.5, 17.83], [2.37, 2.12, 17.72], [0.08, -0.04, 18.05], [3.25, 4.53, 19.64], [0.91, 2.37, 19.97], [6.24, 3.99, 20.12], [3.9, 1.85, 20.41], [6.26, 1.62, 22.01], [4.75, 4.27, 22.35], [1.57, 1.07, 22.41], [7.74, 3.75, 22.76], [2.42, 3.48, 24.31], [7.74, 1.39, 24.6], [5.37, 2.98, 24.82], [3.07, 0.79, 25.09], [2.3, 6.86, 3.27], [4.68, 9.04, 3.69], [6.99, 7.42, 3.71], [9.32, 9.52, 4.01], [6.12, 5.05, 5.62], [8.48, 7.2, 5.94], [3.15, 5.57, 6.06], [5.47, 7.75, 6.36], [3.12, 8.0, 7.99], [4.64, 5.33, 8.28], [7.79, 8.54, 8.34], [1.65, 5.84, 8.71], [6.94, 6.27, 10.3], [1.62, 8.32, 10.51], [4.11, 6.62, 10.68], [6.12, 8.92, 11.25], [8.9, 9.69, 13.16], [5.63, 6.63, 13.04], [2.83, 7.34, 12.92], [4.04, 5.58, 14.98], [2.62, 8.26, 15.34], [7.03, 5.04, 15.59], [5.61, 7.64, 15.78], [7.98, 7.37, 17.3], [5.53, 5.3, 17.73], [3.24, 6.87, 17.71], [0.91, 4.76, 18.06], [4.11, 9.31, 19.69], [1.77, 7.17, 19.97], [7.1, 8.76, 20.14], [4.75, 6.63, 20.42], [7.11, 6.4, 22.02], [5.6, 9.07, 22.35], [2.41, 5.87, 22.41], [8.58, 8.55, 22.75], [3.27, 8.28, 24.32], [8.59, 6.19, 24.6], [6.21, 7.79, 24.82], [3.91, 5.59, 25.09], [2.28, 0.46, 13.07]]}, "run_times": ["search for forms and paths on the learned potential PET-MAD, 2 runs (143 atoms): 7 to 2,841 s each on 16 vCPUs (AMD EPYC, Intel Xeon).", "force constants on the learned potential PET-MAD, from which DFT's optimiser starts, 9 runs (143 atoms): 31 to 179 s each on 8 vCPUs (AMD EPYC, Intel Xeon).", "r²SCAN relaxations of forms, paths and saddles in the DFT code, 10 runs (143 atoms): 14 to 122 s each on one H100.", "search for forms and paths on the learned potential PET-MAD, 12 runs (95 to 143 atoms): 3 to 777 s each on 8 vCPUs (AMD EPYC, Intel Xeon).", "r²SCAN single point, with a search for lower electronic states, in the DFT code, 8 runs (95 to 143 atoms): 20 to 40 s each on one H100.", "PBEsol stresses of the perfect crystal, for its lattice, in the DFT code (6 atoms): 51 s on 16 vCPUs (AMD EPYC).", "PBEsol single point, with a search for lower electronic states, in the DFT code, 4 runs (95 to 143 atoms): 15 to 20 s each on one H100.", "PBEsol single point, with a search for lower electronic states, in the DFT code (143 atoms): 326 s on 16 vCPUs (Intel Xeon 6975P-C).", "RPBE stresses of the perfect crystal, for its lattice, in the DFT code (6 atoms): 49 s on 16 vCPUs (AMD EPYC).", "RPBE single point, with a search for lower electronic states, in the DFT code, 5 runs (95 to 143 atoms): 15 to 27 s each on one H100.", "r²SCAN single point, with a search for lower electronic states, in the DFT code (144 atoms): 30 s on one H200.", "PBEsol single point, with a search for lower electronic states, in the DFT code (144 atoms): 15 s on one H200.", "RPBE single point, with a search for lower electronic states, in the DFT code (144 atoms): 20 s on one H200.", "r²SCAN relaxations of forms, paths and saddles in the DFT code, 6 runs (95 atoms): 329 to 1,382 s each on 8 vCPUs (AMD EPYC 9755).", "r²SCAN single point, with a search for lower electronic states, in the DFT code (96 atoms): 247 s on 8 vCPUs (AMD EPYC).", "PBEsol single point, with a search for lower electronic states, in the DFT code (96 atoms): 120 s on 8 vCPUs (AMD EPYC).", "RPBE single point, with a search for lower electronic states, in the DFT code (96 atoms): 129 s on 8 vCPUs (AMD EPYC)."]}